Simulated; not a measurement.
{"formula": "Ti2FeIn", "space_group": "P4/mmm", "property": "magnetocrystalline anisotropy and orbital moments", "method": {"name": "r²SCAN with spin–orbit coupling, in the projected form, by second variation, summed by tetrahedra", "program": "dft", "known_error": "On 20 ferromagnetic metals in our tests, given their measured structures and orders, it had the measured easy direction for 16 and the anisotropy constant within a factor of two for 10, but another order can reverse its sign. r²SCAN has no unique form for spins that can tilt. On 60 random magnets with small cells, in the DFT code but with smearing, older PAW data and coarser k-meshes, the spin–orbit part in its multicollinear form, which we trust less, differed from the projected form's by a median of 21%, and had the other sign for 6. In the projected form, second variation came within 10% of self-consistent runs for 56 of the 58 of those that had both."}, "notes": ["The anisotropy is for 0 K, and includes the dipolar energy. We haven't tested the orbital moments against measurements.", "The remaining notes are on the crystal's structure and ground state.", "r²SCAN puts the magnetic metals Cr, Fe and Co too low in energy beside many of their compounds, so one that has been made can seem unstable, most of all where that element is among its competing phases.", "r²SCAN can give a metal moments that are too large, or that the real one lacks, and can choose the wrong order."], "caution": "Some of these results are doubtful; see the notes after them.", "structure": {"cell": {"a": 3.151, "c": 6.631}, "sites": [["Ti", "2g", 0, 0, 0.2074], ["Fe", "1c", 0.5, 0.5, 0], ["In", "1d", 0.5, 0.5, 0.5]], "relaxed_in": "r²SCAN", "starting_structure": "a calculated one from the Alexandria database"}, "values": {"anisotropy_constant_MJ_per_m3": -0.036, "anisotropy_energy_meV_per_magnetic_atom": -0.015, "easy_plane_at_right_angles_to": "c", "direction_is_clear_of_the_k_point_error": true, "orbital_moments_μB": {"spins along c": {"Ti": -0.02, "Fe": 0.031}, "spins along a": {"Ti": -0.019, "Fe": 0.037}}}, "ground_state": {"method": "r²SCAN", "program": "dft", "energy_above_hull_meV_per_atom": 20, "magnetic_order": "antiferromagnetic"}, "notes_on_the_results": {"notes": ["In the calculated order, spins are parallel out to 6.30 Å, and opposed in all of the Fe–Fe pairs at 6.63 Å and in none at 7.05 Å. The real crystal's pattern can be another.", "Spin–orbit coupling is added to the collinear state by second variation. In r²SCAN the spin moments within atomic spheres are Ti ±0.69, Fe ±2.15 μB. The magnetic atoms are taken to be those of Fe.", "The spins lie in the plane at right angles to c. Along c they cost 0.0149 meV per magnetic atom more, so K = −0.0363 MJ/m³, to within about 0.0044 from the k-points and how they are summed.", "In meV per magnetic atom, the energy along a less that along c is made of −0.0097 from spin–orbit coupling in second variation with smearing, +0.0031 from removing the smearing and −0.0084 from the dipolar fields between the atoms (without a sample's shape). Half the change in each element's spin–orbit energy is Ti +0.0261, Fe −0.0253, In −0.0119. That splits what two elements cause together equally between them, and would add up to the first part if second order were exact.", "Orbital moments are means over a site's atoms, projected on orthogonalised (Löwdin) atomic orbitals, in second variation, and positive where parallel to the atom's spin.", "The elements' parts nearly cancel, so second variation may be far off a self-consistent result.", "The dipolar part is summed over the spin density of the run without spin–orbit coupling. It leaves out each atom's field on itself, taking an atom to be all the points that lie nearest to it. With touching spheres as the atoms, it would be −0.0075 meV per magnetic atom, in place of −0.0084.", "In its projected form, r²SCAN sees the spin density only along the direction that is being tested, so a tilt of the spins away from that direction has no exchange field.", "The finest k-mesh has 2,304 points. The directions' energies are summed on it by tetrahedra, which have no smearing but converge more slowly with the k-mesh. The density, the spin and orbital moments and the elements' shares have a Gaussian smearing of 0.1 eV. The PAW data and the cutoff, of 561 eV, are the defaults of the DFT code.", "The remaining notes are on the crystal's structure and ground state.", "The crystal's relaxation moved far from the starting structure."]}, "run_times": {"this_property": ["r²SCAN single point (8 atoms, 288 k-points, spin-polarised): 10 s on 4 vCPUs (Intel Xeon).", "NumPy and SciPy, dipolar sum over the spin density: 2 s on 4 vCPUs (Intel Xeon).", "r²SCAN single point with force-theorem magnetic anisotropy, continued from the converged state (8 atoms, 288 k-points, 2,304-point k-mesh for the non-self-consistent bands, spin-polarised): 1.7 min on 4 vCPUs (Intel Xeon).", "Together these used 7.5 vCPU-minutes."]}}